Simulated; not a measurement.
{"material": "amorphous SiO₂/largely crystalline HfO₂ with an oxide layer of 50% Po and 50% Zr", "family": "dipole layers between amorphous silica and largely crystalline hafnia", "design": {"dopant": "Zr", "codopant": "Po", "share": 50}, "added_cations_1e14_per_cm2": {"Po": 3.63, "Zr": 3.63}, "method": "Learned potentials made this structure. NEP89 quenched the two films, and PET-MAD relaxed them, and then, with every mass set to 25 u, melted the middle of the stack at 5000 K, held it at 3200 K for 4.5 ps, cooled it to 1400 K in 9 ps and then to 100 K, and relaxed it. r²SCAN at 500 eV (PAW, Γ point, dipole correction) then relaxed it for up to 12 steps, towards 0.12 eV/Å. Atoms tagged 0 stayed where the potentials put them, and those tagged 2 moved as one body. The undoped stacks' and crystalline oxides' values were calculated beforehand in the DFT code, with the same PAW files. A threshold shift is the vacuum step of a blank, which is the same stack with a layer of HfO₂, less this stack's.", "check_against_measurements": "This method missed its check: for six elements, differences between mean shifts were 0.32 V off, where 0.25 was allowed and predicting no change gives 0.44. That supports a large change's direction, and not its size. The other quantities are unchecked. No measured shift was compared for Po. No measured shift was compared for Zr.", "limits": "There is no silicon channel, gate metal or fixed charge, and the layer was put at the interface by hand. The potentials have no explicit long-range electrostatics. PET-MAD's energies favour large dipoles more than r²SCAN's do, so it probably exaggerates differences between layers. The slab's free faces can set its gap. The melt's height is fixed by an assumed volume for each oxide, which the added thickness mostly repeats.", "note": "This is one small glass. Its step scatters from glass to glass by 0.6 to 1.2 V, depending on the layer, so only the mean of many is a prediction. A state's shares are as the DFT code divides it among the atoms, and another division would give other shares.", "zero_of_the_shifts": "The blank only adds HfO₂ to HfO₂, which should shift nothing, yet its vacuum step lies 0.26 ± 0.05 V from that of the stack with no layer, for an unknown cause. So the zero of these shifts is unsure by about that much, and those from the blank were mostly more negative than the measured ones.", "threshold_shift_of_all_cells_V": {"mean": -0.656, "standard_error": 0.065, "cells": 125, "mean_from_the_stack_with_no_layer": -0.385}, "r2SCAN": {"vacuum_step_hafnia_less_silica_eV": -0.894, "slab_gap_eV": 3.012, "highest_filled_state_shares": {"O": 0.95, "Si": 0.0, "Hf": 0.05, "Po": 0.0, "Zr": 0.0}, "lowest_empty_state_shares": {"O": 0.49, "Si": 0.01, "Hf": 0.04, "Po": 0.43, "Zr": 0.03}, "threshold_shift_V": -0.132, "largest_force_left_eV_per_angstrom": 0.164, "dopants": {"Po": {"effective_coordination_number": 3.84, "oxygen_bond_angstrom": 2.087, "share_of_its_oxygens_on_Si": 0.27, "share_of_its_oxygens_on_Hf": 0.67}, "Zr": {"effective_coordination_number": 5.93, "oxygen_bond_angstrom": 2.139, "share_of_its_oxygens_on_Si": 0.12, "share_of_its_oxygens_on_Hf": 0.83}}, "Si_O_Si_bridges": 43, "oxygens_on_one_Si": 10, "O_O_bonds": 0}, "structure_from_the_learned_potentials": {"cell_angstrom": [10.5, 10.5, 29.0], "elements": "O Si O Si O O O O O O Si O Si O O O O Si O Si O O O Si O O Si O O O O Si Si Si O O Si O Si O O O O O O O Si Si Si O Si O Si Si O Si O O O O Si O Si Si O O O O O O Si O O Hf O O O O O O O Hf O O Hf O O Hf Hf Hf Hf O O O O O Hf O O O O O Hf O Hf Hf Hf O Hf O Hf Hf O O O Hf O Hf Hf O O O O Hf O O O O O O Hf O O Hf O O Hf O O Hf Hf O O O O O Po O O Zr O O Zr O O O Po O O O O Zr O O Zr Po O Po", "tags": "100011000101101101011011100110011111000111001110001001111000010000000100112112122211122211122211212112212121122112112112212212222112221121122211111111111111111111111111", "positions_angstrom": [[3.751, 0.11, 13.417], [8.499, 0.38, 6.458], [6.005, 5.307, 8.05], [9.253, 5.872, 6.993], [3.145, 3.472, 12.274], [6.812, 3.558, 10.09], [2.183, 1.842, 8.238], [8.112, 10.235, 7.901], [0.698, 2.908, 6.318], [6.054, 9.069, 9.302], [9.8, 2.844, 7.165], [9.66, 6.145, 10.849], [1.023, 1.959, 9.355], [5.594, 0.103, 7.431], [1.623, 3.23, 10.203], [9.325, 10.356, 11.936], [1.512, 9.627, 7.907], [6.228, 8.334, 10.713], [10.091, 1.973, 8.502], [9.137, 7.349, 9.863], [4.308, 3.85, 9.755], [7.318, 10.379, 5.446], [6.838, 1.006, 9.754], [2.993, 4.022, 10.717], [6.114, 9.242, 12.01], [7.854, 5.862, 6.16], [1.434, 7.113, 6.144], [0.413, 7.388, 12.803], [2.846, 8.189, 9.851], [1.994, 0.681, 5.878], [9.397, 4.352, 7.531], [1.708, 8.343, 12.881], [0.091, 9.925, 11.024], [9.713, 5.229, 15.167], [9.168, 5.654, 13.598], [5.105, 7.122, 10.761], [5.011, 2.874, 6.243], [5.503, 6.865, 5.942], [4.252, 7.87, 5.95], [7.677, 7.598, 10.532], [3.03, 7.59, 12.358], [0.759, 0.649, 10.224], [9.069, 6.907, 8.256], [4.816, 9.271, 5.234], [10.104, 8.659, 10.094], [2.81, 5.646, 10.625], [6.896, 2.124, 10.918], [2.5, 8.381, 8.299], [2.096, 2.129, 6.634], [8.59, 2.023, 6.435], [3.482, 7.084, 10.887], [5.71, 4.23, 5.662], [5.738, 3.947, 8.926], [10.252, 5.995, 12.35], [7.022, 1.46, 16.869], [9.201, 1.261, 12.778], [6.778, 7.251, 14.547], [1.685, 7.072, 7.763], [0.053, 6.23, 6.025], [9.991, 10.393, 6.152], [1.025, 9.971, 6.377], [10.482, 4.495, 17.854], [6.66, 10.376, 8.613], [6.28, 5.552, 6.449], [3.852, 8.416, 7.417], [5.303, 1.534, 5.361], [3.381, 3.003, 6.209], [5.571, 2.79, 7.787], [1.128, 8.597, 5.549], [0.776, 4.806, 12.399], [5.718, 0.02, 5.808], [2.946, 6.941, 5.458], [0.364, 6.307, 15.513], [6.802, 3.377, 16.077], [6.527, 9.166, 21.946], [4.327, 7.38, 19.146], [9.926, 6.836, 18.306], [6.524, 3.92, 21.947], [4.792, 4.489, 20.129], [8.277, 3.594, 23.758], [8.277, 8.845, 23.759], [4.775, 5.034, 22.24], [5.031, 4.365, 16.155], [1.361, 2.192, 19.079], [9.877, 1.104, 19.502], [10.025, 9.168, 21.942], [1.283, 1.151, 23.705], [8.275, 10.283, 22.232], [2.347, 6.678, 15.341], [3.135, 3.314, 19.785], [6.29, 8.248, 16.204], [10.029, 1.193, 21.751], [4.777, 1.151, 23.705], [3.023, 3.921, 21.948], [2.962, 4.355, 18.102], [8.563, 1.046, 14.261], [4.777, 10.282, 22.233], [4.79, 9.782, 20.169], [1.274, 3.592, 23.766], [9.883, 9.962, 18.096], [2.024, 8.564, 14.475], [6.526, 6.444, 21.756], [3.025, 7.698, 23.337], [6.348, 9.314, 18.159], [3.025, 2.445, 23.332], [4.457, 5.857, 17.587], [10.026, 2.447, 23.333], [7.989, 4.874, 20.096], [8.194, 5.766, 18.351], [1.271, 8.845, 23.76], [1.276, 5.032, 22.24], [6.628, 3.212, 19.805], [9.65, 1.944, 17.489], [3.028, 1.198, 21.745], [1.138, 10.197, 20.132], [1.213, 5.908, 18.689], [4.772, 3.592, 23.761], [6.093, 8.159, 19.774], [1.349, 3.301, 13.503], [10.029, 3.917, 21.946], [8.269, 1.155, 23.703], [8.261, 2.189, 19.766], [1.282, 6.404, 23.709], [1.274, 10.284, 22.232], [2.634, 4.853, 14.659], [3.03, 6.448, 21.753], [3.024, 9.172, 21.95], [10.025, 6.443, 21.756], [8.278, 6.403, 23.711], [8.061, 9.162, 16.032], [5.365, 0.466, 17.756], [6.524, 1.194, 21.747], [4.777, 8.841, 23.759], [6.527, 7.695, 23.337], [1.593, 4.719, 20.207], [8.414, 5.026, 16.148], [10.026, 7.7, 23.335], [6.436, 6.715, 17.731], [6.865, 4.068, 17.994], [6.524, 2.446, 23.33], [8.278, 5.033, 22.238], [4.776, 6.401, 23.715], [2.452, 6.634, 17.305], [4.938, 2.08, 19.037], [0.171, 1.911, 12.844], [4.782, 5.519, 13.13], [5.774, 0.381, 13.528], [2.66, 2.28, 14.77], [1.328, 9.626, 12.039], [2.894, 9.171, 19.51], [0.613, 0.519, 15.609], [10.458, 3.766, 15.008], [4.393, 3.807, 14.144], [8.6, 10.119, 20.201], [3.387, 10.262, 17.913], [5.688, 1.862, 11.999], [0.924, 2.874, 17.121], [5.223, 9.969, 15.873], [5.433, 2.151, 14.829], [4.405, 7.082, 15.998], [1.383, 7.744, 19.602], [9.864, 8.544, 19.559], [6.725, 4.15, 14.106], [8.004, 7.548, 19.623], [9.069, 0.308, 16.204], [2.676, 0.223, 15.261], [8.259, 2.178, 11.791], [6.753, 5.919, 13.079]]}, "structure_after_r2SCAN": {"cell_angstrom": [10.5, 10.5, 29.0], "elements": "O Si O Si O O O O O O Si O Si O O O O Si O Si O O O Si O O Si O O O O Si Si Si O O Si O Si O O O O O O O Si Si Si O Si O Si Si O Si O O O O Si O Si Si O O O O O O Si O O Hf O O O O O O O Hf O O Hf O O Hf Hf Hf Hf O O O O O Hf O O O O O Hf O Hf Hf Hf O Hf O Hf Hf O O O Hf O Hf Hf O O O O Hf O O O O O O Hf O O Hf O O Hf O O Hf Hf O O O O O Po O O Zr O O Zr O O O Po O O O O Zr O O Zr Po O Po", "tags": "100011000101101101011011100110011111000111001110001001111000010000000100112112122211122211122211212112212121122112112112212212222112221121122211111111111111111111111111", "positions_angstrom": [[3.917, -0.21, 13.24], [8.499, 0.38, 6.458], [6.005, 5.307, 8.05], [9.253, 5.872, 6.993], [3.258, 3.312, 12.0], [6.776, 3.572, 10.116], [2.183, 1.842, 8.238], [8.112, 10.235, 7.901], [0.698, 2.908, 6.318], [6.198, 8.979, 9.242], [9.8, 2.844, 7.165], [9.828, 6.042, 10.697], [1.008, 1.935, 9.335], [5.594, 0.103, 7.431], [1.553, 3.259, 10.127], [9.407, 10.316, 11.982], [1.512, 9.627, 7.907], [6.293, 8.186, 10.625], [10.091, 1.973, 8.502], [9.206, 7.294, 9.844], [4.274, 3.825, 9.612], [7.318, 10.379, 5.446], [6.676, 0.984, 9.78], [2.975, 4.003, 10.549], [6.149, 9.07, 11.927], [7.854, 5.862, 6.16], [1.434, 7.113, 6.144], [0.441, 7.402, 12.621], [2.872, 8.194, 9.848], [1.994, 0.681, 5.878], [9.397, 4.352, 7.531], [1.784, 8.263, 12.78], [0.144, 9.89, 11.025], [10.055, 5.098, 14.883], [9.426, 5.445, 13.346], [5.139, 7.01, 10.616], [5.011, 2.874, 6.243], [5.503, 6.865, 5.942], [4.252, 7.87, 5.95], [7.74, 7.423, 10.543], [3.074, 7.385, 12.299], [0.775, 0.61, 10.19], [9.069, 6.907, 8.256], [4.816, 9.271, 5.234], [10.119, 8.634, 10.098], [2.815, 5.622, 10.414], [6.799, 2.117, 10.928], [2.5, 8.381, 8.299], [2.096, 2.129, 6.634], [8.59, 2.023, 6.435], [3.527, 7.008, 10.772], [5.71, 4.23, 5.662], [5.738, 3.947, 8.926], [10.484, 5.929, 12.172], [7.339, 0.961, 16.579], [9.226, 1.306, 12.662], [7.062, 6.877, 14.035], [1.685, 7.072, 7.763], [0.053, 6.23, 6.025], [9.991, 10.393, 6.152], [1.025, 9.971, 6.377], [10.712, 4.19, 17.525], [6.66, 10.376, 8.613], [6.28, 5.552, 6.449], [3.852, 8.416, 7.417], [5.303, 1.534, 5.361], [3.381, 3.003, 6.209], [5.571, 2.79, 7.787], [1.128, 8.597, 5.549], [1.15, 4.884, 12.285], [5.718, 0.02, 5.808], [2.946, 6.941, 5.458], [0.79, 6.097, 15.153], [7.117, 2.87, 15.671], [6.885, 8.843, 21.398], [4.664, 7.074, 18.739], [10.281, 6.588, 17.795], [6.882, 3.596, 21.399], [5.128, 4.227, 19.494], [8.635, 3.27, 23.21], [8.635, 8.521, 23.211], [5.133, 4.71, 21.692], [5.41, 4.046, 15.782], [1.707, 1.868, 18.611], [10.247, 0.777, 19.006], [10.384, 8.844, 21.394], [1.641, 0.828, 23.157], [8.633, 9.959, 21.684], [2.818, 6.415, 14.92], [3.474, 2.953, 19.278], [6.63, 7.802, 15.753], [10.387, 0.869, 21.203], [5.135, 0.828, 23.157], [3.381, 3.597, 21.4], [3.252, 3.93, 17.563], [8.598, 1.205, 14.164], [5.135, 9.958, 21.685], [5.202, 9.527, 19.567], [1.632, 3.268, 23.218], [10.208, 9.627, 17.578], [2.201, 8.411, 14.354], [6.884, 6.12, 21.208], [3.383, 7.374, 22.789], [6.741, 8.884, 17.647], [3.383, 2.121, 22.784], [4.806, 5.413, 17.222], [10.384, 2.123, 22.785], [8.348, 4.507, 19.611], [8.583, 5.43, 17.891], [1.629, 8.521, 23.212], [1.634, 4.708, 21.692], [7.016, 2.848, 19.322], [9.967, 1.644, 17.048], [3.386, 0.874, 21.197], [1.48, 9.838, 19.592], [1.533, 5.62, 18.187], [5.13, 3.268, 23.213], [6.49, 7.791, 19.295], [1.554, 3.177, 13.214], [10.387, 3.593, 21.398], [8.627, 0.831, 23.155], [8.646, 1.856, 19.341], [1.64, 6.08, 23.161], [1.633, 9.96, 21.684], [2.984, 4.545, 14.378], [3.388, 6.124, 21.205], [3.382, 8.848, 21.402], [10.383, 6.12, 21.208], [8.636, 6.08, 23.163], [8.342, 8.83, 15.409], [5.662, 0.032, 17.454], [6.882, 0.87, 21.199], [5.135, 8.517, 23.211], [6.885, 7.372, 22.789], [1.954, 4.409, 19.672], [8.748, 4.984, 15.809], [10.384, 7.376, 22.787], [6.756, 6.33, 17.364], [7.322, 3.648, 17.512], [6.882, 2.122, 22.782], [8.636, 4.71, 21.69], [5.134, 6.077, 23.167], [2.867, 6.285, 16.886], [5.256, 1.736, 18.599], [0.164, 2.0, 12.56], [5.087, 5.124, 12.801], [5.908, 0.055, 13.491], [2.82, 2.022, 14.366], [1.449, 9.585, 11.971], [3.263, 8.747, 19.049], [0.744, 0.209, 14.974], [10.738, 3.6, 14.765], [4.659, 3.403, 13.78], [8.938, 9.786, 19.662], [3.694, 9.834, 17.427], [5.671, 1.942, 12.086], [1.177, 2.652, 16.719], [5.548, 9.531, 15.415], [5.53, 1.753, 14.808], [4.787, 6.73, 15.587], [1.727, 7.379, 19.167], [10.222, 8.207, 19.101], [7.078, 3.726, 13.79], [8.395, 7.199, 19.178], [9.306, -0.057, 15.851], [2.771, 0.004, 15.005], [8.247, 2.098, 11.632], [7.058, 5.436, 12.709]]}, "run_times": ["melt and quench of 2 cells with the learned potential PET-MAD, 64 runs (168 atoms): 2,238 to 5,325 s each on 4 vCPUs (AMD EPYC, Intel Xeon).", "r²SCAN relaxation, 127 runs (168 atoms): 553 to 5,381 s each on 16 vCPUs (AMD EPYC, Intel Xeon).", "HSE06 single point, 4 runs (168 atoms): 785 to 1,457 s each on 16 vCPUs (AMD EPYC, Intel Xeon)."]}